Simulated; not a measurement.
{"material": "amorphous Zr₆₄Ti₈Nb₆Te₂₂ oxide", "nominal_atomic_percent": {"Nb": 1.98, "O": 67.0, "Te": 7.26, "Ti": 2.64, "Zr": 21.12}, "how_its_cells_were_made": "The learned potential PET-MAD-S 1.6 cooled 6 melts of about 100 atoms (starting temperature 3400 to 3900 K) at 74 to 87 K/ps, with its pressure corrected to DFT's, to 45% of their starting temperature, and then to 300 K in a few ps. VASP, in r²SCAN+rVV10 without spin, then relaxed each glass's atoms and volume at 0 K. Springs kept the hot anions from pairing. So fast a quench leaves more disorder than a real glass has, and the composition may really crystallise or unmix.", "cell": "Number 6 of 6. One cell's values scatter about the glass's.", "atoms_in_the_cell": {"Nb": 2, "O": 67, "Te": 7, "Ti": 3, "Zr": 21}, "structure": {"method": "A learned potential's quench, last relaxed in r²SCAN+rVV10 by our DFT code.", "cubic_cell_side_angstrom": 10.958, "positions_angstrom": {"Nb": [[1.96, 5.96, 7.27], [7.26, 7.92, 8.73]], "O": [[5.12, 4.57, 6.15], [1.54, 2.39, 8.67], [5.36, 3.2, 4.18], [1.42, 8.3, 4.74], [5.63, 8.42, 0.94], [1.1, 7.65, 2.43], [1.32, 0.02, 3.49], [6.27, 9.55, 8.95], [3.61, 8.03, 10.35], [7.11, 10.3, 3.15], [5.56, 4.34, 0.34], [2.59, 2.63, 4.43], [4.38, 5.23, 2.99], [1.88, 4.25, 6.38], [4.27, 10.7, 3.53], [7.92, 7.98, 10.55], [5.29, 10.84, 1.05], [0.25, 6.66, 6.93], [8.82, 6.92, 5.22], [7.18, 4.05, 9.38], [9.85, 1.48, 7.19], [5.65, 2.21, 1.88], [1.47, 5.29, 8.98], [7.48, 4.73, 6.92], [9.67, 0.25, 2.89], [3.73, 1.96, 10.9], [6.69, 1.71, 8.26], [1.69, 2.51, 1.99], [1.51, 0.77, 6.34], [5.78, 9.35, 6.09], [0.22, 7.93, 10.5], [9.36, 8.27, 2.69], [10.08, 4.98, 3.12], [2.41, 7.99, 7.5], [4.61, 1.24, 6.08], [4.62, 3.58, 8.9], [2.3, 6.12, 0.49], [7.67, 10.9, 6.21], [6.73, 6.16, 1.8], [1.89, 5.24, 3.66], [2.8, 10.36, 0.22], [0.31, 9.73, 1.42], [8.48, 6.22, 8.88], [10.05, 4.12, 7.36], [7.98, 3.93, 1.12], [9.67, 9.87, 5.05], [0.06, 4.42, 0.11], [6.87, 7.93, 3.91], [3.85, 6.16, 7.89], [9.06, 1.98, 9.76], [0.47, 0.92, 10.67], [4.24, 0.13, 8.86], [10.74, 2.48, 4.91], [3.17, 9.86, 6.21], [9.19, 6.23, 1.03], [5.98, 6.55, 9.74], [4.18, 8.02, 4.33], [9.06, 10.39, 0.06], [1.52, 10.23, 8.7], [8.53, 8.36, 7.41], [7.37, 4.8, 3.98], [6.14, 7.15, 7.27], [7.83, 2.49, 6.0], [3.08, 6.32, 5.53], [3.5, 7.88, 2.04], [10.24, 2.63, 2.11], [7.89, 1.9, 3.71]], "Te": [[4.07, 1.19, 1.73], [1.39, 9.58, 6.93], [9.92, 0.34, 9.6], [4.49, 6.82, 0.69], [5.79, 2.77, 10.12], [1.86, 4.48, 10.62], [7.89, 0.78, 2.23]], "Ti": [[9.72, 4.29, 1.46], [6.7, 3.78, 5.33], [2.45, 7.14, 3.71]], "Zr": [[2.45, 0.88, 9.56], [6.01, 4.21, 2.43], [1.78, 8.43, 0.62], [9.14, 1.01, 5.21], [8.39, 2.92, 7.91], [9.62, 8.36, 0.64], [7.53, 5.66, 10.85], [4.27, 7.91, 6.38], [3.07, 0.69, 4.95], [5.79, 0.2, 7.22], [3.63, 4.37, 4.71], [0.75, 3.55, 3.5], [5.63, 5.2, 8.02], [9.29, 6.04, 7.03], [5.35, 9.07, 2.98], [0.63, 2.62, 6.89], [8.32, 6.55, 3.22], [0.09, 9.26, 3.51], [4.74, 9.75, 10.4], [0.44, 0.92, 1.83], [7.83, 8.94, 5.49]]}}, "density": {"method": "The volume that VASP's r²SCAN+rVV10 gave after the learned potential's quench.", "known_error": "It was 4% from the measured density (root mean square) in 45 oxide glasses and dense films.", "g_per_cm3": 5.31}, "thermal_conductivity": {"method": "Calculated by the harmonic theory of Allen and Feldman, in r²SCAN+rVV10 without spin, by our plane-wave PAW DFT code. That relaxed the cell's atoms again at its volume, to 0.003 eV/Å, and found its force constants by perturbation theory, at 500 eV and Γ. They were interpolated to 4×4×4 wavevectors, with the long-ranged forces of the Born charges. A mode's diffusivity sums its couplings to the others by the heat flux, and we gave that sum's delta function a Gaussian's standard deviation of 1.1 meV, which is four spacings of the lower half of the modes. The modes have Bose–Einstein statistics, and the structure is frozen at every temperature. Anharmonicity, the long free paths of sound waves, any electrons' heat and a film's interfaces are left out.", "known_error": "It usually reads low, and it failed its check on films. For about 55 bulk oxide glasses at room temperature, it gave a median 0.8 of the measured value, and 0.65 to 1.1 for eight in ten. About a quarter of those were measured as diffusivities, which we multiplied by our own heat capacities. For 19 oxide and nitride films the median was 0.8 too, but that range was 0.5 to 1.6, and it predicted the changes between one laboratory's films no better than assuming none. In–Zn and In–Ga–Zn oxides read 0.45 to 0.75, and no oxide of Hf or Zr could be checked. Other temperatures are nearly unchecked, and the cold values can be much lower still, as Si₃N₄'s was at 100 K.", "at_300_k_w_per_m_k": 0.875, "along_x_y_and_z_at_300_k_w_per_m_k": [0.86, 0.888, 0.877], "by_temperature_w_per_m_k": {"100 K": 0.417, "150 K": 0.591, "200 K": 0.719, "250 K": 0.81, "300 K": 0.875, "400 K": 0.956, "500 K": 1.0, "600 K": 1.03}}, "dielectric_response": {"method": "Perturbation theory in r²SCAN+rVV10 by our DFT code, on a shifted 2×2×2 mesh, with the ions' part from the harmonic modes at Γ. One soft mode can dominate that part in a cell.", "known_error": "These weren't themselves checked against measurements. In 356 oxide cells both constants were a median 2% above those of a method in VASP, whose static constant erred by about 25% against measured oxides. That one was 1.6 to 1.8 times too high for five of nine films with much La or Zr, and only 0.4 to 0.6 of the four highest measured constants, those of Nb₂O₅, SrTa₂O₆, LaLuO₃ and a bismuth borate.", "electronic_dielectric_constant": 4.79, "static_dielectric_constant": 23.1, "mean_born_charges_e": {"Nb": 6.48, "O": -2.51, "Te": 4.48, "Ti": 4.71, "Zr": 5.24}}, "run_times": ["r²SCAN+rVV10 relaxation, perturbation theory with a field and Allen–Feldman sums in our DFT code (100 atoms): 587 s on 16 vCPUs (AMD EPYC)."]}